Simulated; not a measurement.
{"formula": "HfMnP", "space_group": "P-62m", "property": "magnetic ground state among collinear orders", "method": {"name": "r²SCAN", "program": "dft", "known_error": "On metals of V to Ni other than oxides and halides in our tests, it told rightly whether a magnet has a net moment or is an antiferromagnet in 82 of 96, made strong magnets' net moments 14% too large on average, and gave moments to 13 of 22 that have no magnetic order. Its competing phases and elements may have used any of our builds. Put on one zero, their energies agreed within 0.13 meV per atom in nine of ten, but about one magnetic run in fifty ended in another state."}, "notes": ["The moments are spins alone, and a site's is that within a sphere whose radius is about 0.4 of its atom's shortest bond.", "The values with spin–orbit coupling rest on a further run, with no atom moved and the spins started along c. All the others leave it out.", "Plain r²SCAN's moments in the antiferromagnetic metals that we tested were about right where the measured ones are large, but 1 to 2 μB too high where those are about 2 μB or less. Plain r²SCAN also gives moments, small or large, to many metals that have no magnetic order."], "caution": "Some of these results are doubtful; see the notes after them.", "values": {"magnetic_order": "antiferromagnetic", "kind_of_order_is_decided_in_this_method": false, "net_moment_μB_per_formula_unit": 0.0, "site_moments_μB": {"Hf": [0.05, -0.05, 0.02, -0.02], "Mn": [2.6, -2.6, 2.48, -2.48]}, "with_spin_orbit": {"sizes_of_spin_moments_μB": {"Mn": {"from": 2.49, "to": 2.59}}}, "without_it_on_the_same_k_points": {"sizes_of_spin_moments_μB": {"Mn": {"from": 2.49, "to": 2.6}}}, "list_of_orders": [{"order": "the ground state's order (spins opposed in 2/3 of the Mn–Mn pairs at 2.77 Å, none at 3.64 Å, 2/3 at 4.29 Å and 2/3 at 6.46 Å)", "energy_meV_per_magnetic_atom": -70}, {"order": "spins opposed in 2/3 of the Mn–Mn pairs at 2.77 Å, none at 3.64 Å, 2/3 at 4.29 Å and none at 6.46 Å", "energy_meV_per_magnetic_atom": -70}, {"order": "spins opposed in 2/3 of the Mn–Mn pairs at 2.77 Å, none at 3.64 Å, 1/3 at 4.29 Å and 2/3 at 6.46 Å", "energy_meV_per_magnetic_atom": -55}, {"order": "spins opposed in none of the Mn–Mn pairs at 2.77 Å, none at 3.64 Å, 2/3 at 4.29 Å and 2/3 at 6.46 Å", "energy_meV_per_magnetic_atom": -46}, {"order": "parallel spins", "energy_meV_per_magnetic_atom": 0}]}, "measured": ["Measured on HfMnP (orthorhombic TiNiSi-type, Pnma): saturation moment per atom 0.6667 μB (2 K, magnetometry)."], "structure": {"cell": {"a": 6.512, "c": 3.542}, "sites": [["Hf", "3f", 0.4084, 0, 0], ["Mn", "3g", 0.7543, 0, 0.5], ["P", "1a", 0, 0, 0], ["P", "2d", "1/3", "2/3", 0.5]], "relaxed_in": "r²SCAN", "starting_structure": "a calculated one from the Open Quantum Materials Database"}, "ground_state": {"method": "r²SCAN", "program": "dft", "energy_above_hull_meV_per_atom": 39}, "notes_on_the_results": {"notes": ["By their coarse meshes of k-points, the list's energies can be several meV off.", "The crystal lies 39 meV per atom above another structure of this formula, one from the Materials Project in space group Pnma.", "The magnetic order is undecided, since the lowest states are too close to rank with confidence. One of them has a net moment of 0.7 μB per formula unit, and the values are for another. Spins are opposed in 2/3 of the Mn–Mn pairs at 2.77 Å and in none at 3.54 Å. The spins form alternating (100) layers, 1.4 to 2.9 Å apart.", "This is the lowest state found from 11 collinear starts. The list's distances and energies, per Mn, are from rougher runs with fewer k-points, on the structure relaxed from parallel spins. With the two compared states relaxed and with the full k-points, this state lies 95 meV per Mn below parallel spins. The list leaves out further states, from −2.6 up.", "By our own fit to the orders' energies, the couplings compete. So a non-collinear order, which this search leaves out, may be lower.", "In its magnetic order, a distortion shifts atoms by up to 0.01 Å, which is averaged out in the structure that is given."]}}